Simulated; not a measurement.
{"formula": "C14H10F2O4S2", "space_group": "P-1", "property": "orbital make-up of the electronic states", "method": {"name": "r²SCAN+rVV10, with Löwdin's projections of the states", "program": "our DFT code", "known_error": "In our tests on 61 crystals, our DFT code and VASP agreed within 0.05 eV on a centre and 1 point on a share nine times in ten, but another choice of orbitals often changes a share by 10 to 60% of itself, and typically moves a centre by 0.1 eV, or by 0.3 for an early metal's d and 0.7 for a metal's p."}, "notes": ["Our DFT code projects the states on free atoms' orbitals, made orthogonal by Löwdin's method, and our own script averages over energy, so counts and shares are approximate.", "A shell's centre is the mean energy of the middle 80% of its filled states, over all its element's atoms, and its marks are the means around their 10% and 90% points. Its count includes its share of the bonds, so a formally empty shell has one too.", "Energies are from the valence-band top, and states are counted down to −12 eV. A shell may have gaps between its marks, so its centre is a mean and needn't be a level. Weight in a distant band can pull a mark far out, and the centre too.", "The shares of the highest filled and the lowest empty state are means over any states that are degenerate with them. Those within 0.3 eV can differ, since a flatter band nearby can outweigh that state.", "The rest of the states lies in shells that aren't named, such as most elements' outer s, or in no orbital, as between the atoms.", "The remaining notes are on the crystal's structure and ground state.", "In a crystal of molecules, the gap in r²SCAN+rVV10 was typically 35 to 45% narrower than by G₀W₀ in our tests."], "caution": "Some of these results are doubtful; see the notes after them.", "structure": {"cell": {"a": 6.697, "b": 10.086, "c": 10.554, "alpha": 101.58, "beta": 104.42, "gamma": 99.44}, "sites": [["C", "2i", 0.0732, 0.444, 0.1564], ["C", "2i", 0.1673, 0.4361, 0.2989], ["C", "2i", 0.25, 0.0068, 0.1262], ["C", "2i", 0.2554, 0.7973, 0.6479], ["C", "2i", 0.2571, 0.8973, 0.3133], ["C", "2i", 0.2681, 0.8529, 0.4351], ["C", "2i", 0.2687, 0.3519, 0.7139], ["C", "2i", 0.2856, 0.8769, 0.0941], ["C", "2i", 0.2884, 0.814, 0.2027], ["C", "2i", 0.3048, 0.6659, 0.2002], ["C", "2i", 0.3234, 0.6985, 0.5723], ["C", "2i", 0.3301, 0.7317, 0.4493], ["C", "2i", 0.3662, 0.3256, 0.8484], ["C", "2i", 0.4125, 0.6512, 0.3446], ["H", "2i", 0.0965, 0.6005, 0.8807], ["H", "2i", 0.0801, 0.4801, 0.3661], ["H", "2i", 0.102, 0.2999, 0.674], ["H", "2i", 0.1499, 0.391, 0.0878], ["H", "2i", 0.1679, 0.3295, 0.3052], ["H", "2i", 0.285, 0.4635, 0.7236], ["H", "2i", 0.3106, 0.8305, -0.0004], ["H", "2i", 0.3024, 0.3764, 0.9256], ["H", "2i", 0.3383, 0.2136, 0.8412], ["H", "2i", 0.3745, 0.6106, 0.6034], ["O", "2i", 0.0949, 0.5871, 0.1523], ["O", "2i", 0.368, 0.295, 0.6162], ["O", "2i", 0.3838, 0.5095, 0.3459], ["O", "2i", 0.4106, 0.6146, 0.1073], ["S", "2i", 0.2012, 0.931, 0.5752], ["S", "2i", 0.2187, 0.0553, 0.2851], ["F", "2i", 0.2374, 0.0961, 0.0486], ["F", "2i", 0.2353, 0.8021, 0.7714]], "relaxed_in": "r²SCAN+rVV10", "starting_structure": "a measured one from the Crystallography Open Database"}, "values": {"filled_shells": {"C 2p": {"electrons_per_atom": 2.5, "centre_eV": -5.9, "lower_mark_eV": -9.7, "upper_mark_eV": -1.6}, "H 1s": {"electrons_per_atom": 0.7, "centre_eV": -6.09, "lower_mark_eV": -9.9, "upper_mark_eV": -2.7}, "O 2p": {"electrons_per_atom": 4.3, "centre_eV": -4.46, "lower_mark_eV": -8.9, "upper_mark_eV": -1.5}, "S 3p": {"electrons_per_atom": 3.7, "centre_eV": -4.29, "lower_mark_eV": -8.3, "upper_mark_eV": -1.7}, "F 2p": {"electrons_per_atom": 5.1, "centre_eV": -7.27, "lower_mark_eV": -10.6, "upper_mark_eV": -4.2}}, "shares_within_0.3_eV_of_the_valence_band_top_percent": {"C 2p": 86, "F 2p": 7, "O 2p": 4, "S 3p": 1, "the rest": 2}, "shares_within_0.3_eV_of_the_conduction_band_bottom_percent": {"C 2p": 71, "S 3p": 18, "F 2p": 3, "O 2p": 2, "H 1s": 1, "the rest": 6}, "shares_of_the_highest_filled_state_percent": {"C 2p": 85, "F 2p": 7, "O 2p": 5, "S 3p": 1, "the rest": 2}, "shares_of_the_lowest_empty_state_percent": {"C 2p": 71, "S 3p": 18, "F 2p": 3, "O 2p": 2, "the rest": 6}}, "ground_state": {"method": "r²SCAN+rVV10", "program": "our DFT code", "energy_above_hull_meV_per_atom": 350, "magnetic_order": "none"}, "notes_on_the_results": {"notes": ["What a shell has below the lowest energy that is counted, as in the 2s bands of N, O and F, is left out, so its count can be short. That limit may run through a band here, so the marks and centres of F 2p may depend on it.", "The remaining notes are on the crystal's structure and ground state.", "Its volume ends 6% smaller than in the measured structure from which it began. The calculation leaves out thermal and zero-point expansion."]}, "run_times": {"this_property": ["Our DFT code, r²SCAN+rVV10 single point with density of states (64 atoms, 36 k-points, 324-point k-mesh for the density of states): 4.7 min on 16 vCPUs (Intel Xeon)."]}}